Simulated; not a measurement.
{"formula": "Ba3ZrSn2O9", "space_group": "P-3m1", "property": "spin–orbit splittings at the band edges", "method": {"name": "r²SCAN with spin–orbit coupling", "program": "dft", "known_error": "In our tests on 11 semiconductors with no atom heavier than tellurium, r²SCAN's split-off energies were typically 5% under the measured ones (in Carrier and Wei, arXiv:cond-mat/0403409), while its gaps are usually too narrow, and its spin splittings have had only one test against measurement (Sakano et al., arXiv:1205.3005)."}, "notes": ["The bands, and so the gap, were made self-consistent with spin–orbit coupling, with no atom moved.", "The crystal has an inversion, which with time reversal keeps every level twofold, so no band's spins are split.", "The remaining notes are on the crystal's structure and ground state.", "The gap in r²SCAN is typically 20 to 30% too narrow, by our tests."], "values": {"r²SCAN_gap_without_the_coupling_eV": 3.52, "r²SCAN_gap_with_the_coupling_eV": 3.52, "valence_top_at": "A", "conduction_bottom_at": "Γ", "valence_spin_splitting_meV": 0, "valence_spin_splitting_coefficient_α_eV_Å": 0, "conduction_spin_splitting_meV": 0, "conduction_spin_splitting_coefficient_α_eV_Å": 0}, "structure": {"cell": {"a": 5.875, "c": 7.197}, "sites": [["Ba", "1a", 0, 0, 0], ["Ba", "2d", "1/3", "2/3", 0.3302], ["Zr", "1b", 0, 0, 0.5], ["Sn", "2d", "1/3", "2/3", 0.8339], ["O", "3e", 0.5, 0, 0], ["O", "6i", 0.1677, 0.8323, 0.6683]], "relaxed_in": "r²SCAN", "starting_structure": "a calculated one from the Alexandria database"}, "ground_state": {"method": "r²SCAN", "program": "dft", "energy_above_hull_meV_per_atom": 0, "magnetic_order": "none"}, "notes_on_the_results": {"notes": ["Without the coupling, the valence edge at A has three levels within 1.4 meV. With it, the second pair of levels there lies under 1 meV lower than the first, and the third 18 meV lower. The closest fit to one threefold level has a split-off energy of 18 meV. That doesn't count as a value, since unrelated levels can fit so small an energy by chance.", "Without the coupling, the conduction edge isn't a threefold level that lies clear of the other bands, so it gets no split-off energy."]}, "run_times": {"this_property": ["r²SCAN+SOC single point with band energies (15 atoms, 4×4×4 k-mesh, with a search for the band edges over many further k-points): 14 s on 16 vCPUs (AMD EPYC)."]}}